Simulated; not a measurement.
{"material": "amorphous Nb₀.₉Sm₀.₁O₁.₇₅N₀.₄₄ on monolayer WSe₂", "family": "amorphous insulators on monolayer channels", "design": {"channel": "WSe2", "host": "Nb", "guest": "Sm", "share": 0.1, "nitrogen": 0.2}, "what": "one periodic stack of amorphous Nb₀.₉Sm₀.₁O₁.₇₅N₀.₄₄ and monolayer WSe₂, with two interfaces", "formula": "Nb34Sm4W12H8N18O68Se24", "method": "A stack is periodic, with one perfect trigonal prismatic sheet of 12 formula units between the two faces of a film of the insulator. The film was melted and quenched alone by the learned potential PET-MAD, with every mass set to 25 u, and four hydrogens on each face, which extra anions balance (two H₂O in an oxide). Restraints kept it within 21 Å, the anions apart, and each hydrogen on an anion near its face. That potential, with D3's dispersion, laid the sheet on the film and set the stack's height. Then r²SCAN+rVV10 relaxed its atoms for up to about eight steps at Γ, and r²SCAN at one other k-point lined up the sheet and the film's middle by the potentials at their atoms. The insulator's edges are medians over 5 cells of the glass alone, which PET-MAD quenched and r²SCAN relaxed. They are from PBE0 with 1/ε∞ of exact exchange, in one snapshot of PET-MAD's zero-point and 300 K vibrations. The sheet is cut from the 2H crystal, as r²SCAN+rVV10 relaxes that. Its edges are the free sheet's in HSE06, each moved as spin–orbit coupling moves r²SCAN's. The code is our DFT code, but for the crystal, the spin–orbit shifts and the glass's ε∞, which are VASP's.", "check_against_measurements": {"summary": "This method failed its check, against 20 barriers for holes by photoemission on MoS₂ and WS₂ of one or more layers. A change of insulator was 1.31 eV off (root mean square), where 0.5 was allowed and predicting no change gives 1.28. The values were 1.0 eV off, and the worst, one each of TiO₂ and ZnO, 2.5 eV. Three changes of channel on silica were 0.95 eV off, against 0.57. Six conduction edges by internal photoemission were from 0.4 eV too low to 1.4 eV too high. These figures are from before hydrogen was tethered to the anions in the melt. The channel's gap, which the barrier for electrons subtracts, is unchecked, as are the density, the permittivity and the bonds.", "properties": {}}, "known_limit": "Where our DFT code holds a lanthanide's 4f shell in the core, it uses pslibrary's PAW files with an added f projector. That projector was set by agreement with VASP, so a repeat in VASP isn't wholly independent.", "caveats": ["The barriers rest on the dipoles of the film's faces, which the potential and the assumed amount of hydrogen set, and the standard errors leave that out. The potential feels no long-range field, and nothing keeps a film unpolarised. So a stack's barriers are for the film's middle, between faces whose own can differ by 2 eV. An insulator that is grown on a sheet may meet it quite differently, and its screening of the sheet's gap isn't included.", "A stack has a gap if r²SCAN gives it over 0.3 eV at its one k-point. The others are averaged in, and the mean is unsound if they are the majority.", "The learned potential treated Sm as Y. DFT has Sm with its 4f shell in the core, so the edges leave out any 4f levels.", "By our own rule, a cell is partly crystallised if its cations' strongest Bragg peak is over half a perfect crystal's. Glassy ones have 0.15 to 0.4 of it, and some lie between.", "The hybrid's gaps of these glasses can miss those of real films by about 2 eV either way. Silica's is 9.9 eV against a measured 8.9 (Afanas'ev and Stesmans, 2000).", "The quick quench leaves defects in some films, such as molecules of water, or silicon with under four anions."], "this_stack": {"electron_barrier_ev": -0.304, "hole_barrier_ev": 2.469, "r2scan_gap_at_one_k_point_ev": 1.332}, "mean_of_all_stacks": {"electron_barrier_ev": -0.535, "hole_barrier_ev": 2.703, "percent_with_a_gap": 93.75}, "partly_crystallised": false, "strongest_bragg_peak_of_the_cations": 0.38, "closest_pair_across_without_hydrogen": {"atoms": "Se–O", "angstrom": 3.0}, "hydrogens_on_no_anion": 0, "oxygens_with_two_or_more_hydrogens": 0, "quench_ps": 15.0, "structure_from_learned_potential": {"lattice_angstrom": [[11.424, 0.0, 0.0], [-5.712, 9.894, 0.0], [0.0, 0.0, 25.657]], "sites_fractional": [["W", 0.1724, 0.6805, 0.0622], ["Se", 0.8385, 0.3465, 0.9973], ["Se", 0.8379, 0.348, 0.126], ["W", 0.3381, 0.0131, 0.0627], ["Se", 0.0063, 0.6814, 0.9972], ["Se", 0.0048, 0.6812, 0.1262], ["W", 0.1714, 0.1805, 0.0627], ["Se", 0.8378, 0.8469, 0.9975], ["Se", 0.8383, 0.847, 0.1273], ["W", 0.3394, 0.514, 0.0628], ["Se", 0.005, 0.1798, 0.9976], ["Se", 0.0045, 0.1806, 0.1273], ["W", 0.5051, 0.8461, 0.0628], ["Se", 0.1725, 0.5136, 0.9976], ["Se", 0.1723, 0.5134, 0.1267], ["W", 0.5051, 0.3472, 0.0625], ["Se", 0.1726, 0.0145, 0.9978], ["Se", 0.1714, 0.0139, 0.1274], ["W", 0.6713, 0.6798, 0.0625], ["Se", 0.338, 0.3473, 0.9982], ["Se", 0.3385, 0.3468, 0.1276], ["W", 0.8382, 0.0135, 0.0626], ["Se", 0.505, 0.6801, 0.9977], ["Se", 0.5057, 0.6802, 0.1279], ["W", 0.6715, 0.1799, 0.0623], ["Se", 0.3393, 0.8469, 0.9981], ["Se", 0.3381, 0.8464, 0.1274], ["W", 0.8382, 0.5144, 0.0616], ["Se", 0.5044, 0.1791, 0.9979], ["Se", 0.5054, 0.1804, 0.127], ["W", 0.0051, 0.8479, 0.0621], ["Se", 0.6707, 0.5134, 0.9972], ["Se", 0.6722, 0.5135, 0.1272], ["W", 0.0052, 0.3467, 0.0622], ["Se", 0.6714, 0.0128, 0.9977], ["Se", 0.6718, 0.0141, 0.1274], ["O", 0.8619, 0.963, 0.5449], ["Nb", 0.3211, 0.5979, 0.7053], ["O", 0.4928, 0.4081, 0.5767], ["Nb", 0.1174, 0.0799, 0.6265], ["O", 0.3205, 0.9161, 0.6563], ["N", 0.2997, 0.3629, 0.3668], ["O", 0.4283, 0.4963, 0.71], ["Sm", 0.3704, 0.0589, 0.8256], ["N", 0.7252, 0.7528, 0.7121], ["Nb", 0.7766, 0.2318, 0.5721], ["O", 0.4486, 0.5148, 0.8214], ["Nb", 0.2923, 0.6506, 0.5735], ["O", 0.166, 0.3172, 0.8533], ["Nb", 0.2796, 0.9307, 0.5852], ["O", 0.297, 0.9448, 0.8917], ["Nb", 0.6572, 0.9985, 0.4274], ["O", 0.9616, 0.7066, 0.5039], ["O", 0.7463, 0.3332, 0.7516], ["N", 0.7185, 0.7393, 0.4982], ["O", 0.4989, 0.3038, 0.6796], ["O", 0.6751, 0.8737, 0.3902], ["O", 0.9084, 0.3395, 0.6375], ["O", 0.682, 0.1731, 0.3959], ["Nb", 0.5595, 0.5545, 0.5279], ["Nb", 0.9394, 0.2992, 0.4044], ["N", 0.4055, 0.2562, 0.8805], ["N", 0.0058, 0.5203, 0.2355], ["O", 0.5546, 0.0238, 0.8177], ["O", 0.6632, 0.5394, 0.7778], ["N", 0.0917, 0.3675, 0.4536], ["O", 0.8841, 0.2014, 0.3372], ["Nb", 0.6299, 0.3903, 0.736], ["O", 0.686, 0.0499, 0.5709], ["O", 0.4391, 0.2824, 0.7736], ["O", 0.8104, 0.6255, 0.4138], ["O", 0.422, 0.4982, 0.4811], ["N", 0.5747, 0.8901, 0.4887], ["O", 0.9046, 0.8733, 0.4025], ["Nb", 0.5405, 0.4813, 0.3276], ["Nb", 0.9332, 0.3162, 0.2784], ["O", 0.9695, 0.91, 0.6816], ["N", 0.0921, 0.9078, 0.5919], ["O", 0.3451, 0.0082, 0.2319], ["O", 0.2218, 0.7605, 0.4239], ["Nb", 0.6014, 0.6727, 0.7713], ["Nb", 0.3666, 0.8411, 0.4772], ["O", 0.8323, 0.1292, 0.4536], ["Nb", 0.5584, 0.2947, 0.5445], ["O", 0.0254, 0.144, 0.3976], ["Nb", 0.9355, 0.824, 0.5403], ["O", 0.5267, 0.6894, 0.5672], ["O", 0.3255, 0.6103, 0.3968], ["O", 0.5759, 0.6045, 0.3834], ["O", 0.9728, 0.081, 0.7541], ["O", 0.2369, 0.2942, 0.64], ["O", 0.6554, 0.4668, 0.506], ["Sm", 0.0149, 0.1499, 0.4939], ["O", 0.4661, 0.3183, 0.2759], ["O", 0.0142, 0.658, 0.3558], ["O", 0.3773, 0.6899, 0.6449], ["O", 0.2336, 0.2377, 0.4612], ["O", 0.2529, 0.9155, 0.5015], ["N", 0.2028, 0.6526, 0.7355], ["O", 0.1263, 0.3637, 0.258], ["N", 0.9759, 0.1217, 0.6422], ["O", 0.051, 0.964, 0.4906], ["Sm", 0.0495, 0.8065, 0.4275], ["Nb", 0.0836, 0.979, 0.7654], ["O", 0.9505, 0.8325, 0.7911], ["N", 0.4208, 0.1023, 0.3427], ["N", 0.3677, 0.1162, 0.5696], ["Nb", 0.1668, 0.6318, 0.3629], ["N", 0.2232, 0.9189, 0.7627], ["Sm", 0.9578, 0.4673, 0.7086], ["Nb", 0.2549, 0.4802, 0.3053], ["Nb", 0.6936, 0.9987, 0.8026], ["O", 0.3052, 0.6573, 0.4981], ["Nb", 0.3546, 0.1343, 0.2844], ["Nb", 0.2681, 0.1063, 0.497], ["N", 0.2575, 0.6511, 0.2995], ["N", 0.0895, 0.4381, 0.3548], ["O", 0.3985, 0.8622, 0.5572], ["O", 0.4676, 0.7159, 0.7519], ["Nb", 0.5277, 0.1897, 0.4029], ["Nb", 0.3315, 0.3349, 0.8248], ["O", 0.7207, 0.0173, 0.7296], ["O", 0.001, 0.3619, 0.7713], ["O", 0.1836, 0.1056, 0.3098], ["O", 0.2225, 0.0361, 0.4172], ["Nb", 0.8007, 0.4906, 0.3632], ["O", 0.2125, 0.1014, 0.6941], ["Nb", 0.824, 0.9666, 0.6842], ["O", 0.2078, 0.4598, 0.5766], ["O", 0.8317, 0.3998, 0.3084], ["N", 0.8532, 0.1338, 0.8389], ["Nb", 0.275, 0.4501, 0.4314], ["O", 0.7186, 0.5644, 0.3084], ["O", 0.8398, 0.2139, 0.2268], ["Nb", 0.6684, 0.8695, 0.548], ["O", 0.1868, 0.0999, 0.8192], ["Nb", 0.0353, 0.2381, 0.7972], ["O", 0.0044, 0.6924, 0.6927], ["O", 0.1411, 0.4408, 0.6795], ["O", 0.161, 0.1578, 0.5568], ["O", 0.7109, 0.8967, 0.6309], ["O", 0.469, 0.9707, 0.4229], ["O", 0.8082, 0.7107, 0.6027], ["N", 0.6028, 0.3708, 0.3771], ["O", 0.6486, 0.2738, 0.6042], ["Nb", 0.1846, 0.1633, 0.381], ["Nb", 0.3404, 0.3019, 0.6986], ["Nb", 0.7356, 0.7437, 0.4205], ["O", 0.2226, 0.3059, 0.7589], ["O", 0.438, 0.5364, 0.2847], ["O", 0.8782, 0.422, 0.4148], ["Nb", 0.1957, 0.8022, 0.7087], ["O", 0.7173, 0.274, 0.5127], ["Nb", 0.8396, 0.7041, 0.6726], ["N", 0.4574, 0.1991, 0.4759], ["O", 0.6752, 0.8226, 0.8175], ["O", 0.9602, 0.2637, 0.5546], ["O", 0.7589, 0.5141, 0.684], ["Nb", 0.0681, 0.3208, 0.6195], ["O", 0.1624, 0.686, 0.5912], ["H", 0.0806, 0.5977, 0.2565], ["H", 0.0463, 0.5239, 0.1998], ["H", 0.9276, 0.5381, 0.2316], ["H", 0.3492, 0.9282, 0.2403], ["H", 0.8442, 0.185, 0.8698], ["H", 0.2068, 0.8793, 0.9018], ["H", 0.3428, 0.1948, 0.909], ["H", 0.4949, 0.3223, 0.8977]]}, "structure_after_r2scan": {"lattice_angstrom": [[11.424, 0.0, 0.0], [-5.712, 9.894, 0.0], [0.0, 0.0, 25.657]], "sites_fractional": [["W", 0.199, 0.717, 0.0543], ["Se", 0.8644, 0.3823, 0.9896], ["Se", 0.8649, 0.3844, 0.1193], ["W", 0.3649, 0.0487, 0.0555], ["Se", 0.0314, 0.7171, 0.9897], ["Se", 0.0314, 0.7169, 0.1192], ["W", 0.1979, 0.2171, 0.0551], ["Se", 0.8648, 0.8837, 0.9896], ["Se", 0.8646, 0.8831, 0.1201], ["W", 0.3661, 0.5505, 0.0547], ["Se", 0.0313, 0.2162, 0.9896], ["Se", 0.0314, 0.2168, 0.1202], ["W", 0.5318, 0.8827, 0.055], ["Se", 0.1988, 0.5499, 0.9893], ["Se", 0.1996, 0.5502, 0.1191], ["W", 0.5317, 0.3833, 0.0552], ["Se", 0.1983, 0.0499, 0.9907], ["Se", 0.1979, 0.0502, 0.1202], ["W", 0.6984, 0.7165, 0.0547], ["Se", 0.365, 0.3838, 0.9901], ["Se", 0.365, 0.3836, 0.1202], ["W", 0.865, 0.0499, 0.0551], ["Se", 0.5321, 0.717, 0.9894], ["Se", 0.5323, 0.7163, 0.1201], ["W", 0.6989, 0.2159, 0.0555], ["Se", 0.3666, 0.8837, 0.9898], ["Se", 0.3647, 0.8814, 0.1201], ["W", 0.8642, 0.5499, 0.0542], ["Se", 0.5327, 0.2155, 0.9912], ["Se", 0.532, 0.2165, 0.1206], ["W", 0.0309, 0.8836, 0.0549], ["Se", 0.6971, 0.5493, 0.9894], ["Se", 0.6986, 0.5501, 0.1199], ["W", 0.0316, 0.3829, 0.0546], ["Se", 0.6985, 0.0497, 0.9899], ["Se", 0.6979, 0.0488, 0.1204], ["O", 0.8505, 0.9383, 0.5495], ["Nb", 0.3002, 0.5761, 0.71], ["O", 0.4978, 0.4065, 0.5823], ["Nb", 0.0888, 0.0695, 0.6389], ["O", 0.3323, 0.9394, 0.6568], ["N", 0.3045, 0.3569, 0.3638], ["O", 0.4137, 0.4758, 0.7167], ["Sm", 0.345, 0.0183, 0.8277], ["N", 0.6968, 0.734, 0.7172], ["Nb", 0.7761, 0.2294, 0.5716], ["O", 0.429, 0.4851, 0.8309], ["Nb", 0.2953, 0.659, 0.5819], ["O", 0.1447, 0.2866, 0.861], ["Nb", 0.2888, 0.9452, 0.5874], ["O", 0.2388, 0.884, 0.8875], ["Nb", 0.6488, 0.9796, 0.4251], ["O", 0.9564, 0.7002, 0.5149], ["O", 0.7283, 0.3119, 0.7563], ["N", 0.6908, 0.716, 0.5045], ["O", 0.4829, 0.2814, 0.6843], ["O", 0.6635, 0.8474, 0.3909], ["O", 0.908, 0.3347, 0.6337], ["O", 0.6873, 0.1517, 0.3872], ["Nb", 0.5332, 0.5401, 0.5303], ["Nb", 0.9335, 0.2814, 0.3999], ["N", 0.3852, 0.2179, 0.882], ["N", 0.0253, 0.5382, 0.2313], ["O", 0.5373, 0.9875, 0.8291], ["O", 0.6434, 0.5171, 0.7831], ["N", 0.0784, 0.349, 0.4534], ["O", 0.9001, 0.2177, 0.328], ["Nb", 0.6144, 0.3706, 0.7408], ["O", 0.6869, 0.0469, 0.5716], ["O", 0.4202, 0.2621, 0.7776], ["O", 0.8185, 0.6339, 0.4124], ["O", 0.39, 0.4855, 0.4868], ["N", 0.5717, 0.8855, 0.4909], ["O", 0.8935, 0.883, 0.43], ["Nb", 0.5476, 0.4815, 0.3297], ["Nb", 0.9404, 0.3284, 0.2682], ["O", 0.9446, 0.899, 0.686], ["N", 0.0992, 0.9135, 0.6019], ["O", 0.3654, 0.0202, 0.2285], ["O", 0.2223, 0.7599, 0.4265], ["Nb", 0.5788, 0.648, 0.7763], ["Nb", 0.367, 0.8323, 0.4792], ["O", 0.8271, 0.1157, 0.4486], ["Nb", 0.5563, 0.2927, 0.5448], ["O", 0.0272, 0.1383, 0.3876], ["Nb", 0.9458, 0.8263, 0.552], ["O", 0.5023, 0.6804, 0.5698], ["O", 0.3304, 0.6177, 0.411], ["O", 0.5682, 0.5815, 0.3899], ["O", 0.9416, 0.0504, 0.7637], ["O", 0.2225, 0.2768, 0.6493], ["O", 0.6208, 0.449, 0.4997], ["Sm", 0.0039, 0.1256, 0.493], ["O", 0.4767, 0.3208, 0.2764], ["O", 0.0234, 0.6504, 0.3586], ["O", 0.3786, 0.6806, 0.6533], ["O", 0.2317, 0.2287, 0.4597], ["O", 0.2579, 0.9105, 0.5028], ["N", 0.1859, 0.6435, 0.7323], ["O", 0.1322, 0.3714, 0.2538], ["N", 0.945, 0.1111, 0.6542], ["O", 0.0713, 0.967, 0.5037], ["Sm", 0.0423, 0.7953, 0.4347], ["Nb", 0.0571, 0.95, 0.768], ["O", 0.9218, 0.7908, 0.7846], ["N", 0.4138, 0.1053, 0.3434], ["N", 0.366, 0.1273, 0.5612], ["Nb", 0.1844, 0.6298, 0.3675], ["N", 0.1993, 0.8951, 0.7575], ["Sm", 0.9491, 0.453, 0.7101], ["Nb", 0.262, 0.4767, 0.3028], ["Nb", 0.6792, 0.9733, 0.8099], ["O", 0.2829, 0.6546, 0.5071], ["Nb", 0.3618, 0.1382, 0.2808], ["Nb", 0.2849, 0.1029, 0.4853], ["N", 0.2717, 0.6492, 0.3038], ["N", 0.1174, 0.4375, 0.3604], ["O", 0.4018, 0.8661, 0.5616], ["O", 0.4354, 0.6814, 0.7632], ["Nb", 0.5463, 0.191, 0.3963], ["Nb", 0.3098, 0.3084, 0.8328], ["O", 0.6947, 0.9993, 0.7364], ["O", 0.9902, 0.3422, 0.7765], ["O", 0.1863, 0.1059, 0.3027], ["O", 0.2065, 0.0195, 0.4138], ["Nb", 0.8201, 0.5047, 0.3561], ["O", 0.1868, 0.0865, 0.7041], ["Nb", 0.7956, 0.9526, 0.6891], ["O", 0.2037, 0.4664, 0.5827], ["O", 0.8434, 0.4154, 0.2999], ["N", 0.835, 0.1149, 0.8462], ["Nb", 0.258, 0.4339, 0.4288], ["O", 0.7284, 0.5782, 0.3106], ["O", 0.8428, 0.2264, 0.2185], ["Nb", 0.6559, 0.8577, 0.553], ["O", 0.1569, 0.0634, 0.8233], ["Nb", 0.0151, 0.2137, 0.804], ["O", 0.992, 0.6836, 0.6908], ["O", 0.1314, 0.4202, 0.6829], ["O", 0.1121, 0.1681, 0.5741], ["O", 0.6855, 0.8817, 0.6335], ["O", 0.4683, 0.9548, 0.4194], ["O", 0.8116, 0.7093, 0.611], ["N", 0.6238, 0.3708, 0.3726], ["O", 0.6507, 0.2796, 0.6037], ["Nb", 0.1881, 0.1579, 0.3739], ["Nb", 0.3288, 0.2835, 0.7076], ["Nb", 0.7261, 0.7311, 0.4293], ["O", 0.2041, 0.2824, 0.7668], ["O", 0.4482, 0.5372, 0.2862], ["O", 0.8761, 0.406, 0.4067], ["Nb", 0.1854, 0.7921, 0.7004], ["O", 0.7106, 0.2679, 0.512], ["Nb", 0.8216, 0.6892, 0.6816], ["N", 0.466, 0.1921, 0.4656], ["O", 0.6583, 0.7972, 0.8234], ["O", 0.9534, 0.2574, 0.5516], ["O", 0.7426, 0.498, 0.6894], ["Nb", 0.066, 0.3067, 0.6156], ["O", 0.1744, 0.7044, 0.6076], ["H", 0.0967, 0.6083, 0.2559], ["H", 0.0715, 0.5504, 0.1962], ["H", 0.9475, 0.557, 0.2278], ["H", 0.3791, 0.9444, 0.2342], ["H", 0.8199, 0.1698, 0.8741], ["H", 0.146, 0.8251, 0.897], ["H", 0.3238, 0.1662, 0.9125], ["H", 0.4792, 0.2809, 0.8963]]}, "definitions": "The barrier for holes is the channel's valence edge less the insulator's, and that for electrons is the insulator's conduction edge less the channel's. By our own rule, the glass's valence edge passes over one filled level for every 20 anions, which in oxides usually puts it 0.2 to 0.7 eV under the highest, and with nitrogen can put it further. Its conduction edge passes over up to as many empty levels that are spread over fewer than ten atoms.", "run_times": ["r²SCAN and HSE06 on the channel in our DFT code, 2 runs (3 to 12 atoms): 24 to 45 s each on 16 vCPUs (AMD EPYC, Intel Xeon).", "melt, quench and vibrations of the glass with PET-MAD, 6 runs (102 atoms): 1,970 to 2,601 s each on 4 vCPUs (AMD EPYC).", "r²SCAN relaxation of the glass in our DFT code, 5 runs (102 atoms): 301 to 576 s each on 16 vCPUs (AMD EPYC).", "levels of the glass in our DFT code, once with HSE06 and twice with dielectric-dependent PBE0, 5 runs (102 atoms): 281 to 441 s each on 16 vCPUs (AMD EPYC, Intel Xeon).", "r²SCAN relaxation of the glass in our DFT code, with no result: 318 s on 16 vCPUs (AMD EPYC).", "melt and quench of the film with PET-MAD, 16 runs (132 atoms): 1,771 to 2,637 s each on 4 vCPUs (AMD EPYC).", "relaxation of the sheet on the film with PET-MAD and D3, 16 runs (168 atoms): 226 to 807 s each on 4 vCPUs (AMD EPYC, Intel Xeon).", "r²SCAN+rVV10 relaxation of the stack in our DFT code, 16 runs (168 atoms): 99 to 246 s each on 16 vCPUs (AMD EPYC, Intel Xeon)."]}